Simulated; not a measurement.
{"formula": "Mg(HSO4)2·H2O", "space_group": "P2_1/c", "property": "spin–orbit splittings at the band edges", "method": {"name": "r²SCAN with spin–orbit coupling", "program": "dft", "known_error": "In our tests on 11 semiconductors with no atom heavier than tellurium, r²SCAN's split-off energies were typically 5% under the measured ones (in Carrier and Wei, arXiv:cond-mat/0403409), while its gaps are usually too narrow, and its spin splittings have had only one test against measurement (Sakano et al., arXiv:1205.3005)."}, "notes": ["The bands, and so the gap, were made self-consistent with spin–orbit coupling, with no atom moved.", "The crystal has an inversion, which with time reversal keeps every level twofold, so no band's spins are split.", "Coordinates of k are in the reciprocal axes of the conventional cell.", "The remaining notes are on the crystal's structure and ground state.", "The gap in r²SCAN+rVV10 is typically 20 to 30% too narrow, by our tests."], "caution": "The crystal's structure or ground state is in some doubt; see the notes after the results.", "values": {"r²SCAN_gap_without_the_coupling_eV": 6.81, "r²SCAN_gap_with_the_coupling_eV": 6.81, "valence_top_at": "zone-boundary point k = (0.5, 0.5, 0)", "conduction_bottom_at": "Γ", "valence_spin_splitting_meV": 0, "valence_spin_splitting_coefficient_α_eV_Å": 0, "conduction_spin_splitting_meV": 0, "conduction_spin_splitting_coefficient_α_eV_Å": 0}, "structure": {"cell": {"a": 8.505, "b": 4.923, "c": 15.893, "beta": 110.31}, "sites": [["Mg", "4e", 0.2425, 0.2467, 0.4896], ["H", "4e", 0.1548, 0.0647, 0.235], ["H", "4e", 0.1943, 0.6108, 0.2466], ["H", "4e", 0.3076, 0.718, 0.8265], ["H", "4e", 0.4172, 0.7351, 0.7256], ["S", "4e", 0.001, 0.7448, 0.3879], ["S", "4e", 0.4711, 0.7409, 0.6036], ["O", "4e", 0.0424, 0.0306, 0.4054], ["O", "4e", 0.0922, 0.2413, 0.2166], ["O", "4e", 0.1168, 0.1405, 0.0725], ["O", "4e", 0.1493, 0.5732, 0.4064], ["O", "4e", 0.2603, 0.7228, 0.7612], ["O", "4e", 0.3208, 0.5953, 0.0657], ["O", "4e", 0.3813, 0.1438, 0.4102], ["O", "4e", 0.4449, 0.0433, 0.0759], ["O", "4e", 0.4807, 0.2493, 0.7928]], "relaxed_in": "r²SCAN+rVV10", "starting_structure": "a measured one from the Crystallography Open Database"}, "ground_state": {"method": "r²SCAN+rVV10", "program": "dft", "energy_above_hull_meV_per_atom": 0, "magnetic_order": "none"}, "notes_on_the_results": {"notes": ["Without the coupling, neither edge is a threefold level that lies clear of the other bands, so no split-off energy is given.", "The remaining notes are on the crystal's structure and ground state.", "Learned potentials relaxed some other structures of this formula and put them higher, and DFT didn't calculate them, so one may still be lower."]}, "run_times": {"this_property": ["r²SCAN single point, 2 runs (64 atoms): 11 s (18 k-points) and 21 s (64 k-points) on 16 vCPUs (AMD EPYC).", "r²SCAN single point with band energies, 2 runs (64 atoms, 18 k-points): 17 s (bands at 21 k-points) and 33 s (bands at 54 k-points) on 16 vCPUs (AMD EPYC).", "r²SCAN+SOC single point with band energies (64 atoms, 18 k-points, with a search for the band edges over many further k-points): 50 s on 16 vCPUs (AMD EPYC).", "Together these used 35 vCPU-minutes."]}}